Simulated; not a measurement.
{"formula": "K2PdSe10", "space_group": "Pbam", "property": "the band gap in the modified Becke–Johnson potential, a semilocal stand-in for a hybrid", "method": {"name": "the mBJ potential, starting from the crystal as relaxed in r²SCAN+rVV10", "program": "VASP 6.6.1", "run_in": "mBJ", "in_general": "Tran and Blaha's potential (2009) is made for gaps. It is self-consistent on the ground state's structure and magnetic order, without spin–orbit coupling. In our tests against measured gaps, it erred by 0.2 eV without bias for 29 common s–p semiconductors, where r²SCAN was 0.55 too low. mBJ averaged 0.7 too low for wide-gap insulators, 0.4 for empty d shells and 1.3 for copper(I). Open d shells can be far off. VASP gives the potential and its levels, and our own scripts find the band edges.", "caveats": ["The authors of mBJ fitted its two parameters to the measured band gaps of 23 solids, and this crystal may have been among them."]}, "structure": {"cell": {"a": 8.32, "b": 16.477, "c": 10.994}, "sites": [["K", "4g", 0.2234, 0.1222, 0], ["K", "4h", 0.2428, 0.387, 0.5], ["Pd", "4e", 0, 0, 0.2513], ["Se", "4g", 0.1443, 0.409, 0], ["Se", "4h", 0.1758, 0.1779, 0.5], ["Se", "8i", 0.0337, 0.8535, 0.2315], ["Se", "8i", 0.1539, 0.6516, 0.3318], ["Se", "8i", 0.2011, 0.3238, 0.1673], ["Se", "8i", 0.2085, 0.5167, 0.2701]], "relaxed_in": "r²SCAN+rVV10", "starting_structure": "a measured one from the Crystallography Open Database"}, "values": {"band_gap_in_mBJ_in_eV": 1.26, "excess_of_the_least_direct_gap_over_the_band_gap_in_mBJ_in_eV": 0}, "notes_on_the_results": {"notes": ["Band gap in mBJ, by VASP, on the structure that r²SCAN+rVV10 gave: 1.26 eV, direct, at Γ.", "The potential's strength c, which follows from the cell's mean of |∇ρ|/ρ, is 1.29. Becke and Johnson's own potential has c = 1.", "Band gap in r²SCAN+rVV10 itself, by our DFT code in the ground state: 1.00 eV, direct, at Γ."]}, "run_times": {"this_calculation": ["VASP, mBJ ground state and band-edge search (52 atoms, 8 k-points): 33 min on 60 vCPUs (AMD EPYC)."]}}